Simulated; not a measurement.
{"formula": "Sn2OF5", "space_group": "C2/m", "property": "surface energy and band edges", "of": {"face": "(0 0 1)", "termination": "half a plane of Sn, with F at 1.10 Å beneath it as cut"}, "method": {"name": "r²SCAN on a slab, with HSE06 for the band edges that are marked so", "program": "dft", "known_error": "In our tests on ten faces, ionisation energies were on average 0.4 eV off in HSE06 and 0.8 in r²SCAN, and up to 1.1 and 1.7 too low (MgO), and seven faces' affinities 0.3 and 0.4 eV off on average, and up to 0.9 and 1.2; the surface energy is untested."}, "notes": ["The cut leaves half of one plane on each side, and a face that ends in a whole plane can have very different values.", "The cut breaks 13.0 Sn–F (2.45 to 2.56 Å) bonds per nm², for the two new faces together.", "The slab is bare and stoichiometric. A learned potential (PET-OMat) chose its cut and starting positions, from which r²SCAN relaxed it, with its middle held. A reconstruction may have been missed.", "The values leave out spin–orbit coupling.", "The remaining notes are on the crystal's structure and ground state.", "The gap of a halide in r²SCAN is typically 25 to 35% too narrow, by our tests."], "structure": {"cell": {"a": 9.185, "b": 6.685, "c": 8.33, "beta": 116.46}, "sites": [["Sn", "2a", 0, 0, 0], ["Sn", "2c", 0, 0, 0.5], ["Sn", "4i", 0.4718, 0, 0.1759], ["O", "4g", 0, 0.3053, 0], ["F", "4i", 0.1038, 0, 0.2609], ["F", "4i", 0.2225, 0, -0.0014], ["F", "4i", 0.2995, 0, 0.6473], ["F", "8j", 0.087, 0.2908, 0.7001]], "relaxed_in": "r²SCAN", "starting_structure": "a measured one from the Crystallography Open Database", "slab": {"atoms": 96, "thickness_A": 22.4, "surface_cell": {"a": 6.69, "b": 9.18, "gamma": 90.0}}}, "values": {"surface_energy_J_per_m2": 0.3, "ionisation_energy_eV": 7.01, "electron_affinity_eV": 4.46, "ionisation_energy_hse06_eV": 7.5, "electron_affinity_hse06_eV": 4.18, "gap_at_face_eV": 2.54, "tensile_surface_stress_averaged_over_directions_N_per_m": 0.2, "outer_atoms_move_out_from_slab_middle_A": {"Sn": -0.42}}, "ground_state": {"method": "r²SCAN", "program": "dft", "energy_above_hull_meV_per_atom": 0, "magnetic_order": "none"}, "run_times": {"this_property": ["The learned potential PET-OMat, first guess at the structure, which DFT may not use (16 atoms): 9 s on 4 vCPUs (Intel Xeon).", "The learned potential PET-OMat, screening and relaxations of candidate slabs, 3 runs (at most 128 atoms): from 85 s (1 face) to 8.8 min (13 faces) on 16 vCPUs, summing to 14 min.", "r²SCAN relaxation in a fixed cell, 6 runs (6 k-points, cell with vacuum): from 25 s (48 atoms, 8 steps) to 69 s (80 atoms, 9 steps) on 16 vCPUs (AMD EPYC), summing to 4.2 min.", "r²SCAN single point, 10 runs: from 8 s (32 atoms, 36 k-points) to 54 s (80 atoms, 12 k-points, cell with vacuum) on 16 vCPUs (AMD EPYC), summing to 4.8 min.", "r²SCAN single point, 3 runs: from 12 s (16 atoms, 60 k-points) to 32 s (48 atoms, 4 k-points, cell with vacuum) on 4 vCPUs (AMD EPYC), summing to 57 s.", "r²SCAN single point with band energies, 3 runs (cell with vacuum): from 58 s (80 atoms, 9 k-points, bands at 16 k-points) to 2.8 min (80 atoms, 12 k-points, bands at 29 k-points) on 16 vCPUs (AMD EPYC), summing to 5.0 min.", "r²SCAN single point with band energies, 2 runs (16 atoms, bands at 1 k-point): 8 s (45 k-points) and 9 s (48 k-points) on 4 vCPUs (AMD EPYC).", "HSE06 single point with band energies (16 atoms, 48 k-points, bands at 2 k-points): 28 s on 16 vCPUs (AMD EPYC).", "HSE06 single point, 3 runs (cell with vacuum): from 9.4 min (48 atoms, 6 k-points) to 70 min (64 atoms, 4 k-points) on 16 vCPUs (AMD EPYC), summing to 95 min.", "Together these used 33 vCPU-hours.", "These runs were for 3 cuts of its faces together."]}}